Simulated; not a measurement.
{"series": "The ions of Ga(NMe3)X, in the gas", "what_changes": "the ligand X", "about": "These values are gathered from the members' own records, and the series may have further members that aren't given here. A pair of members is compared in the methods that have both. The methods disagree on it if two put it in opposite orders, each by more than any stated margin, and it's otherwise too close to tell if one is within that margin. Signs are counted likewise. A percentage is null where the mean size is within the margin. Agreement between methods doesn't show that they're right.", "quantities": [{"quantity": "the vertical ionisation energy, in eV", "methods_and_checks": ["Single points in PySCF, in a triple-zeta basis with diffuse functions (quadruple zeta for CCSD(T)), on ωB97X-D3(BJ) structures, with a shared spin–orbit shift and, unless the value is vertical, zero-point energy. A member may never have been made. The check that follows covers only the members that are marked as within it. On 58 measured vertical ionisation energies of main-group molecules (all closed-shell, and mostly halides, hydrides and organics), ωB97M-V is off by a mean of 0.14 eV (1.3%), which passes the limit of 3% that was set beforehand, as do its trends."], "members": [{"member": "GaH(NMe3) (X = H)", "ωB97M-V": 7.07, "PBE0-D3(BJ)": 6.93, "r²SCAN-D4": 6.91, "B2GP-PLYP-D3(BJ)": 6.96, "CCSD(T)": 7.11}, {"member": "GaMe(NMe3) (X = Me)", "ωB97M-V": 6.89, "PBE0-D3(BJ)": 6.73, "r²SCAN-D4": 6.72, "B2GP-PLYP-D3(BJ)": 6.8, "CCSD(T)": 6.94}, {"member": "GaCl(NMe3) (X = Cl)", "ωB97M-V": 8.35, "PBE0-D3(BJ)": 8.13, "r²SCAN-D4": 8.05, "B2GP-PLYP-D3(BJ)": 8.24, "CCSD(T)": 8.4}], "agreement": {"margin": 0.05, "all methods": {"on_each_member's_sign": {"agree": 3, "disagree": 0}, "on_each_pair's_order": {"agree": 3, "disagree": 0}}, "PBE0-D3(BJ) against ωB97M-V": {"on_each_member's_sign": {"agree": 3, "disagree": 0}, "on_each_pair's_order": {"agree": 3, "disagree": 0}, "mean_difference": -0.173, "mean_absolute_difference_as_percent_of_the_mean_size": 2.3, "mean_absolute_difference_in_changes_between_members_as_percent_of_their_mean_size": 5.5}, "r²SCAN-D4 against ωB97M-V": {"on_each_member's_sign": {"agree": 3, "disagree": 0}, "on_each_pair's_order": {"agree": 3, "disagree": 0}, "mean_difference": -0.21, "mean_absolute_difference_as_percent_of_the_mean_size": 2.8, "mean_absolute_difference_in_changes_between_members_as_percent_of_their_mean_size": 9.6}, "B2GP-PLYP-D3(BJ) against ωB97M-V": {"on_each_member's_sign": {"agree": 3, "disagree": 0}, "on_each_pair's_order": {"agree": 3, "disagree": 0}, "mean_difference": -0.103, "mean_absolute_difference_as_percent_of_the_mean_size": 1.4, "mean_absolute_difference_in_changes_between_members_as_percent_of_their_mean_size": 1.4}, "CCSD(T) against ωB97M-V": {"on_each_member's_sign": {"agree": 3, "disagree": 0}, "on_each_pair's_order": {"agree": 3, "disagree": 0}, "mean_difference": 0.0467, "mean_absolute_difference_as_percent_of_the_mean_size": 0.6, "mean_absolute_difference_in_changes_between_members_as_percent_of_their_mean_size": 0.7}}}, {"quantity": "the adiabatic ionisation energy, in eV", "methods_and_checks": ["Single points in PySCF, in a triple-zeta basis with diffuse functions (quadruple zeta for CCSD(T)), on ωB97X-D3(BJ) structures, with a shared spin–orbit shift and, unless the value is vertical, zero-point energy. A member may never have been made. Each ion has the lowest form that any start reached. Other isomers weren't searched for, and may lie lower. The check that follows covers only the members that are marked as within it. On 34 measured adiabatic ionisation energies of main-group molecules (mostly small hydrides, halides and alkyls, and none of Ga, In, Sn or Zn), ωB97M-V is off by a mean of 0.16 eV (1.6%), which passes the limit of 3% that was set beforehand, as do its trends."], "members": [{"member": "GaH(NMe3) (X = H)", "ωB97M-V": 6.7, "PBE0-D3(BJ)": 6.59, "r²SCAN-D4": 6.54, "B2GP-PLYP-D3(BJ)": 6.58, "CCSD(T)": 6.7}, {"member": "GaMe(NMe3) (X = Me)", "ωB97M-V": 6.4, "PBE0-D3(BJ)": 6.27, "r²SCAN-D4": 6.22, "B2GP-PLYP-D3(BJ)": 6.28, "CCSD(T)": 6.4}, {"member": "GaCl(NMe3) (X = Cl)", "ωB97M-V": 7.72, "PBE0-D3(BJ)": 7.58, "r²SCAN-D4": 7.52, "B2GP-PLYP-D3(BJ)": 7.59, "CCSD(T)": 7.68}], "agreement": {"margin": 0.05, "all methods": {"on_each_member's_sign": {"agree": 3, "disagree": 0}, "on_each_pair's_order": {"agree": 3, "disagree": 0}}, "PBE0-D3(BJ) against ωB97M-V": {"on_each_member's_sign": {"agree": 3, "disagree": 0}, "on_each_pair's_order": {"agree": 3, "disagree": 0}, "mean_difference": -0.127, "mean_absolute_difference_as_percent_of_the_mean_size": 1.8, "mean_absolute_difference_in_changes_between_members_as_percent_of_their_mean_size": 2.3}, "r²SCAN-D4 against ωB97M-V": {"on_each_member's_sign": {"agree": 3, "disagree": 0}, "on_each_pair's_order": {"agree": 3, "disagree": 0}, "mean_difference": -0.18, "mean_absolute_difference_as_percent_of_the_mean_size": 2.6, "mean_absolute_difference_in_changes_between_members_as_percent_of_their_mean_size": 3.0}, "B2GP-PLYP-D3(BJ) against ωB97M-V": {"on_each_member's_sign": {"agree": 3, "disagree": 0}, "on_each_pair's_order": {"agree": 3, "disagree": 0}, "mean_difference": -0.123, "mean_absolute_difference_as_percent_of_the_mean_size": 1.8, "mean_absolute_difference_in_changes_between_members_as_percent_of_their_mean_size": 0.8}, "CCSD(T) against ωB97M-V": {"on_each_member's_sign": {"agree": 3, "disagree": 0}, "on_each_pair's_order": {"agree": 3, "disagree": 0}, "mean_difference": -0.0133, "mean_absolute_difference_as_percent_of_the_mean_size": 0.2, "mean_absolute_difference_in_changes_between_members_as_percent_of_their_mean_size": 3.0}}}, {"quantity": "the peak of the total cross section for ionisation by electrons, in Å²", "methods_and_checks": ["The binary-encounter-Bethe (BEB) model, on PySCF's Hartree–Fock orbitals with its threshold moved to DFT's ionisation energy, or on G₀W₀'s levels from ωB97X-D3(BJ). Both have core potentials beyond Ne. On 13 measured peak cross sections of main-group molecules (etchants, CO2 and halides of Si, Ga, Ge and Sn), BEB on Hartree–Fock's levels is off by a mean of 1.54 Å² (20.6%), and it misses the limits that were set beforehand (20% in values, 50% in their differences, and 85% of those with the right sign). On those 13, BEB on G₀W₀'s levels is off by 22.7%, and misses the limits too. On 7 more (alcohols, oxides of nitrogen and C2H2), which are too few to judge, the two are off by 12.5% and 20.6%, or 16.1% and 19.5% with a rough value for SiMe4."], "members": [{"member": "GaH(NMe3) (X = H)", "BEB on Hartree–Fock's levels": 14.4, "BEB on G₀W₀'s levels": 15.9}, {"member": "GaMe(NMe3) (X = Me)", "BEB on Hartree–Fock's levels": 17.2, "BEB on G₀W₀'s levels": 19.0}, {"member": "GaCl(NMe3) (X = Cl)", "BEB on Hartree–Fock's levels": 16.8, "BEB on G₀W₀'s levels": 18.7}], "agreement": {"BEB on G₀W₀'s levels against BEB on Hartree–Fock's levels": {"on_each_member's_sign": {"agree": 3, "disagree": 0}, "on_each_pair's_order": {"agree": 3, "disagree": 0}, "mean_difference": 1.73, "mean_absolute_difference_as_percent_of_the_mean_size": 10.7, "mean_absolute_difference_in_changes_between_members_as_percent_of_their_mean_size": 14.3}}}, {"quantity": "the mean static electronic polarisability, in Å³", "methods_and_checks": ["ωB97M-V without its VV10 term, in PySCF, with all electrons in x2c-TZVPPall and diffuse functions. The polarisability is the electronic part alone, from the dipole in small static fields. The check that follows covers only the members that are marked as within it. On 16 measured polarisabilities (of hydrides, halides, three metallocenes and OsO4), ωB97M-V is off by a mean of 0.31 Å³ (3.6%), which passes the limit of 6% that was set beforehand, as do its trends."], "members": [{"member": "GaH(NMe3) (X = H)", "ωB97M-V": 14.0}, {"member": "GaMe(NMe3) (X = Me)", "ωB97M-V": 16.0}, {"member": "GaCl(NMe3) (X = Cl)", "ωB97M-V": 15.0}]}]}